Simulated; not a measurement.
{"formula": "MnV2O6", "space_group": "C2/c", "property": "refractive index and optical absorption", "method": {"name": "r²SCAN+U by independent particles, moved to HSE06's gap, without excitons, local fields, phonons or spin–orbit coupling", "program": "dft", "known_error": "We have no test on magnets, and in our tests on 54 other crystals with direct gaps over 1.2 eV, it missed the refractive index measured below the gap by 3% on average."}, "notes": ["In a magnet one shift for all transitions is crude, and those within an ion's own shell, which colour many such crystals, are missing.", "The onsets share the error of HSE06's gap. In our tests on 44 magnetic insulators of 3d metals, HSE06 missed the measured gap, mostly an edge of absorption, by 0.7 eV on average, and was usually too wide.", "Coordinates of k are in the reciprocal axes of the conventional cell.", "The remaining notes are on the crystal's structure and ground state.", "In our tests on oxides of divalent Mn or Ni, the gap in r²SCAN with a U was mostly too narrow, by up to 1.8 eV.", "r²SCAN+U can choose the wrong magnetic order, or give one to a crystal that really has none."], "structure": {"cell": {"a": 10.136, "b": 9.138, "c": 5.835, "beta": 110.81}, "sites": [["Mn", "4e", 0, 0.0896, 0.25], ["V", "8f", 0.2016, 0.4116, 0.244], ["O", "8f", 0.1206, 0.0765, 0.641], ["O", "8f", 0.1393, 0.4952, 0.9514], ["O", "8f", 0.1487, 0.24, 0.2211]], "relaxed_in": "r²SCAN+U (U = 1.7 eV on Mn and 1 eV on V)", "starting_structure": "a calculated one from the Materials Project"}, "values": {"refractive_index_at_long_wavelengths": 2.16, "electronic_permittivity": 4.69, "refractive_index_at_589_nm": 2.33, "refractive_index_at_589_nm_by_polarisation": {"at 8° from c": 2.15, "along b": 2.37, "nearly perpendicular to the bc plane": 2.46}, "birefringence_at_long_wavelengths": 0.199, "birefringence_at_589_nm": 0.316, "abbe_number": null, "onset_of_direct_absorption_at_1_per_μm_eV": 2.73, "onset_above_band_gap_eV": 0.07, "onset_of_direct_absorption_at_10_per_μm_eV": 2.89, "direct_absorption_at_589_nm_per_μm": 0, "efficiency_of_an_ideal_solar_cell_0.5_μm_thick_by_direct_absorption_percent": 8.0}, "ground_state": {"method": "r²SCAN+U", "program": "dft", "energy_above_hull_meV_per_atom": 0, "magnetic_order": "ferromagnetic"}, "notes_on_the_results": {"notes": ["Every transition is moved up by 0.89 eV, which makes the least direct gap 2.73 eV, as in HSE06. The band gap in HSE06 is 2.66 eV, and without phonons nothing is absorbed between the two.", "The transition across r²SCAN+U's least direct gap, at a point near k = (0.8, 0.02, −0.27), is weak: its Kane energy 2|p|²/m is 0.24 eV, as a mean over polarisations. The first transition at that point whose mean Kane energy is 1 eV or more lies 2.21 eV higher.", "The polarisations' onsets lie close together: their spread, from where one reaches 1 per μm to where all do, is 0.07 eV.", "Up to 10 eV, the mean ε₂, smoothed by 0.1 eV, has peaks of 3.3 at 3.1 eV, 5.8 at 4.9 eV, 5.8 at 5.4 eV and 4.8 at 8.5 eV.", "The mean index rises by 0.2104 from 656 to 486 nm, for an Abbe number of 6.3, which doesn't count, since the crystal absorbs at or near those wavelengths.", "Sunlight (AM1.5G) offers 4.4 mA/cm² above the band gap of 2.66 eV, of which a film 500 nm thick on a mirror, with no reflection at its front, absorbs 3.7 by direct transitions. With only the radiative loss of a perfect absorber with that gap, a film's efficiency would be 8.0%."]}, "run_times": {"this_property": ["HSE06 single point with band energies (18 atoms, 36 k-points, bands at 8 k-points, spin-polarised): 95 s on 16 vCPUs (Intel Xeon).", "r²SCAN+U single point with independent-particle optics (18 atoms, 160 k-points, 80-point k-mesh for the optics, 167 bands, k·p interpolation between the k-points, spin-polarised): 74 s on 16 vCPUs (AMD EPYC).", "r²SCAN+U single point with independent-particle optics (18 atoms, 160 k-points, 1 k-point for the optics, 56 empty bands, spin-polarised): 47 s on 16 vCPUs (AMD EPYC).", "Together these used 58 vCPU-minutes."]}}